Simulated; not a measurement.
{"material": "amorphous Al₀.₅Si₀.₅O₁.₂₇N₀.₃₂ on 4H-SiC", "family": "amorphous insulators on GaN and silicon carbide", "design": {"channel": "4H-SiC", "host": "Al", "guest": "Si", "share": 0.5, "nitrogen": 0.2}, "what": "one periodic stack of amorphous Al₀.₅Si₀.₅O₁.₂₇N₀.₃₂ and 4H-SiC(0001), with two interfaces", "formula": "Al22C120H24N16O65Si142", "method": "Quenched from the melt with the learned potential PET-MAD, and partly relaxed in r²SCAN with the channel's inner planes held. The barriers use this stack's line-up, HSE06 edges for the channel, and dielectric-dependent PBE0 edges for the vibrating glass. The channel is two mirrored halves, whose backs are capped with hydrogen and face each other across a gap.", "check_against_measurements": {"summary": "Barriers for holes were compared with 18 photoemission values from three groups, mostly of simple oxides on GaN. A change of insulator within one group's values was 0.63 eV off, against 1.03 eV for predicting no change, but among the metal oxides alone it was hardly better than predicting no change. Barriers for electrons failed the same check (1.6 eV off, no better than no change), and oxynitrides, the interface's own dipole and the other properties are unchecked.", "properties": {"barrier for holes": {"bar": "missed, with an error in a change of 0.63 eV, where 0.5 was allowed and predicting no change gives 1.03", "least_change_taken_as_resolved": "0.65 eV"}}, "failed": {"barrier for electrons": "an error in a change of 1.63 eV, against a bar of 0.50 and 1.60 for predicting no change"}}, "known_limit": "Against 12 measured cases on GaN and SiC, ten of this method's conduction edges were within about 0.8 eV, as often high as low. MgO's was about 3 eV too low, and that of an oxide of Al and Ti 1.5 eV too high. So a change in the barrier for electrons between insulators was no better than predicting none.", "caveats": ["By our own rule, a cell is partly crystallised if its cations' strongest Bragg peak is over half a perfect crystal's. Glassy ones have 0.15 to 0.4 of it, and some lie between.", "The hybrid's gaps of these glasses can miss those of real films by about 2 eV either way. Silica's is 9.9 eV against a measured 8.9 (Afanas'ev and Stesmans, 2000), and MgO's barriers on GaN are 2.3 eV for holes and 0.1 for electrons, against a measured 1.2 and 2.8 (Supardan and colleagues, 2019)."], "against_photoemission": "This very pair wasn't compared. In the check's Al₂O₃ on 4H-SiC, the insulator's conduction edge over the channel's valence edge is 0.82 eV below one group's measured value, and the barrier for holes is 0.71 eV above one group's measured value. In the check's Al₂Hf₂O₇ on 4H-SiC, the insulator's conduction edge over the channel's valence edge is 0.24 eV below one group's measured value, and the barrier for holes is 1.01 eV above one group's measured value. In the check's SiO₂ on 4H-SiC, the insulator's conduction edge over the channel's valence edge is 0.13 eV above one group's measured value, and the barrier for holes is 0.88 eV above one group's measured value. Nitrogen moves the valence edge, and this design may miss by another amount.", "quench_ps": 13.8, "partly_crystallised": false, "strongest_bragg_peak_of_the_cations": 0.255, "barriers_ev": {"electrons": 1.932, "holes": 1.825}, "r2scan_gap_at_one_k_point_ev": 1.86, "largest_force_left_ev_angstrom": 0.126, "structure_from_learned_potential": {"lattice_angstrom": [[9.228, 5.328, 0.0], [-9.228, 5.328, 0.0], [0.0, 0.0, 46.84]], "sites_fractional": [["Si", 0.0029, 0.5072, 0.5868], ["Si", 0.1683, 0.8351, 0.5834], ["Si", 0.9949, 0.0047, 0.5868], ["Si", 0.1713, 0.3367, 0.5836], ["Si", 0.3333, 0.6662, 0.5834], ["Si", 0.3301, 0.1639, 0.5836], ["Si", 0.5004, 0.5028, 0.5843], ["Si", 0.6663, 0.8386, 0.5846], ["Si", 0.4978, 0.0012, 0.5847], ["Si", 0.6641, 0.335, 0.5858], ["Si", 0.835, 0.6696, 0.585], ["Si", 0.8356, 0.1725, 0.5862], ["C", 0.167, 0.6684, 0.5713], ["C", 0.3334, 0.0, 0.5701], ["C", 0.1642, 0.1678, 0.5714], ["C", 0.3347, 0.5016, 0.5701], ["C", 0.4981, 0.8348, 0.5716], ["C", 0.4986, 0.3346, 0.5718], ["C", 0.6678, 0.6694, 0.5721], ["C", 0.8325, 0.0051, 0.5714], ["C", 0.6668, 0.1686, 0.5727], ["C", 0.8337, 0.501, 0.5725], ["C", 0.0011, 0.8379, 0.5725], ["C", 0.0032, 0.3391, 0.5731], ["Si", 0.1665, 0.6668, 0.531], ["Si", 0.3333, 0.9997, 0.5305], ["Si", 0.1657, 0.1665, 0.5312], ["Si", 0.3335, 0.4999, 0.5304], ["Si", 0.4996, 0.8338, 0.5312], ["Si", 0.4999, 0.3337, 0.5313], ["Si", 0.6671, 0.6671, 0.5314], ["Si", 0.8335, 0.0013, 0.5315], ["Si", 0.6667, 0.1668, 0.5317], ["Si", 0.8334, 0.5, 0.5317], ["Si", 0.0001, 0.8345, 0.5316], ["Si", 0.0004, 0.3342, 0.5318], ["C", 0.1667, 0.5, 0.518], ["C", 0.3333, 0.8333, 0.518], ["C", 0.1667, 1.0, 0.518], ["C", 0.3333, 0.3333, 0.518], ["C", 0.5, 0.6667, 0.518], ["C", 0.5, 0.1667, 0.518], ["C", 0.6667, 0.5, 0.518], ["C", 0.8333, 0.8333, 0.518], ["C", 0.6667, 1.0, 0.518], ["C", 0.8333, 0.3333, 0.518], ["C", 0.0, 0.6667, 0.518], ["C", 0.0, 0.1667, 0.518], ["Si", 0.1667, 0.5, 0.4775], ["Si", 0.3333, 0.8333, 0.4775], ["Si", 0.1667, 1.0, 0.4775], ["Si", 0.3333, 0.3333, 0.4775], ["Si", 0.5, 0.6667, 0.4775], ["Si", 0.5, 0.1667, 0.4775], ["Si", 0.6667, 0.5, 0.4775], ["Si", 0.8333, 0.8333, 0.4775], ["Si", 0.6667, 1.0, 0.4775], ["Si", 0.8333, 0.3333, 0.4775], ["Si", 0.0, 0.6667, 0.4775], ["Si", 0.0, 0.1667, 0.4775], ["C", 0.1667, 0.6667, 0.4641], ["C", 0.3333, 0.0, 0.4641], ["C", 0.1667, 0.1667, 0.4641], ["C", 0.3333, 0.5, 0.4641], ["C", 0.5, 0.8333, 0.4641], ["C", 0.5, 0.3333, 0.4641], ["C", 0.6667, 0.6667, 0.4641], ["C", 0.8333, 0.0, 0.4641], ["C", 0.6667, 0.1667, 0.4641], ["C", 0.8333, 0.5, 0.4641], ["C", 0.0, 0.8333, 0.4641], ["C", 0.0, 0.3333, 0.4641], ["Si", 0.1667, 0.6667, 0.4238], ["Si", 0.3333, 0.0, 0.4238], ["Si", 0.1667, 0.1667, 0.4238], ["Si", 0.3333, 0.5, 0.4238], ["Si", 0.5, 0.8333, 0.4238], ["Si", 0.5, 0.3333, 0.4238], ["Si", 0.6667, 0.6667, 0.4238], ["Si", 0.8333, 0.0, 0.4238], ["Si", 0.6667, 0.1667, 0.4238], ["Si", 0.8333, 0.5, 0.4238], ["Si", 0.0, 0.8333, 0.4238], ["Si", 0.0, 0.3333, 0.4238], ["C", 1.0, 0.5, 0.4105], ["C", 0.1667, 0.8333, 0.4105], ["C", 0.0, 0.0, 0.4105], ["C", 0.1667, 0.3333, 0.4105], ["C", 0.3333, 0.6667, 0.4105], ["C", 0.3333, 0.1667, 0.4105], ["C", 0.5, 0.5, 0.4105], ["C", 0.6667, 0.8333, 0.4105], ["C", 0.5, 1.0, 0.4105], ["C", 0.6667, 0.3333, 0.4105], ["C", 0.8333, 0.6667, 0.4105], ["C", 0.8333, 0.1667, 0.4105], ["Si", 1.0, 0.5, 0.37], ["Si", 0.1667, 0.8333, 0.37], ["Si", 0.0, 0.0, 0.37], ["Si", 0.1667, 0.3333, 0.37], ["Si", 0.3333, 0.6667, 0.37], ["Si", 0.3333, 0.1667, 0.37], ["Si", 0.5, 0.5, 0.37], ["Si", 0.6667, 0.8333, 0.37], ["Si", 0.5, 1.0, 0.37], ["Si", 0.6667, 0.3333, 0.37], ["Si", 0.8333, 0.6667, 0.37], ["Si", 0.8333, 0.1667, 0.37], ["C", 0.1667, 0.6667, 0.3566], ["C", 0.3333, 0.0, 0.3566], ["C", 0.1667, 0.1667, 0.3566], ["C", 0.3333, 0.5, 0.3566], ["C", 0.5, 0.8333, 0.3566], ["C", 0.5, 0.3333, 0.3566], ["C", 0.6667, 0.6667, 0.3566], ["C", 0.8333, 0.0, 0.3566], ["C", 0.6667, 0.1667, 0.3566], ["C", 0.8333, 0.5, 0.3566], ["C", 0.0, 0.8333, 0.3566], ["C", 0.0, 0.3333, 0.3566], ["H", 0.1667, 0.6667, 0.3337], ["H", 0.3333, 0.0, 0.3337], ["H", 0.1667, 0.1667, 0.3337], ["H", 0.3333, 0.5, 0.3337], ["H", 0.5, 0.8333, 0.3337], ["H", 0.5, 0.3333, 0.3337], ["H", 0.6667, 0.6667, 0.3337], ["H", 0.8333, 0.0, 0.3337], ["H", 0.6667, 0.1667, 0.3337], ["H", 0.8333, 0.5, 0.3337], ["H", 0.0, 0.8333, 0.3337], ["H", 0.0, 0.3333, 0.3337], ["Si", 0.9944, 0.4981, 0.997], ["Si", 0.1648, 0.8386, 0.9987], ["Si", 0.9986, 0.0001, 0.0011], ["Si", 0.1661, 0.3341, 0.0018], ["Si", 0.334, 0.6697, 0.9988], ["Si", 0.3341, 0.1713, 0.0016], ["Si", 0.5, 0.5032, 1.0], ["Si", 0.6635, 0.8329, 0.0001], ["Si", 0.4981, 0.006, 0.9998], ["Si", 0.6702, 0.3372, 0.9997], ["Si", 0.8348, 0.6725, 0.9986], ["Si", 0.831, 0.1691, 0.9996], ["C", 0.1643, 0.6672, 0.0104], ["C", 0.3316, 0.0025, 0.0136], ["C", 0.1653, 0.1674, 0.0141], ["C", 0.3322, 0.5021, 0.0136], ["C", 0.4983, 0.8375, 0.0128], ["C", 0.5029, 0.3379, 0.0137], ["C", 0.6662, 0.6679, 0.0132], ["C", 0.8315, 0.0011, 0.0127], ["C", 0.6663, 0.1689, 0.0138], ["C", 0.8344, 0.5043, 0.0124], ["C", 0.9994, 0.8358, 0.014], ["C", 0.0002, 0.3361, 0.013], ["Si", 0.1658, 0.6663, 0.0525], ["Si", 0.3329, 0.0002, 0.0538], ["Si", 0.1664, 0.1664, 0.0544], ["Si", 0.3331, 0.5006, 0.0539], ["Si", 0.4996, 0.8343, 0.0534], ["Si", 0.5014, 0.3346, 0.0539], ["Si", 0.6667, 0.6664, 0.0536], ["Si", 0.8326, 1.0, 0.0536], ["Si", 0.6666, 0.1669, 0.0538], ["Si", 0.8337, 0.5008, 0.0531], ["Si", 0.9999, 0.8336, 0.0539], ["Si", 0.0001, 0.3344, 0.0536], ["C", 0.1667, 0.5, 0.0671], ["C", 0.3333, 0.8333, 0.0671], ["C", 0.1667, 1.0, 0.0671], ["C", 0.3333, 0.3333, 0.0671], ["C", 0.5, 0.6667, 0.0671], ["C", 0.5, 0.1667, 0.0671], ["C", 0.6667, 0.5, 0.0671], ["C", 0.8333, 0.8333, 0.0671], ["C", 0.6667, 1.0, 0.0671], ["C", 0.8333, 0.3333, 0.0671], ["C", 0.0, 0.6667, 0.0671], ["C", 0.0, 0.1667, 0.0671], ["Si", 0.1667, 0.5, 0.1075], ["Si", 0.3333, 0.8333, 0.1075], ["Si", 0.1667, 1.0, 0.1075], ["Si", 0.3333, 0.3333, 0.1075], ["Si", 0.5, 0.6667, 0.1075], ["Si", 0.5, 0.1667, 0.1075], ["Si", 0.6667, 0.5, 0.1075], ["Si", 0.8333, 0.8333, 0.1075], ["Si", 0.6667, 1.0, 0.1075], ["Si", 0.8333, 0.3333, 0.1075], ["Si", 0.0, 0.6667, 0.1075], ["Si", 0.0, 0.1667, 0.1075], ["C", 0.1667, 0.6667, 0.121], ["C", 0.3333, 0.0, 0.121], ["C", 0.1667, 0.1667, 0.121], ["C", 0.3333, 0.5, 0.121], ["C", 0.5, 0.8333, 0.121], ["C", 0.5, 0.3333, 0.121], ["C", 0.6667, 0.6667, 0.121], ["C", 0.8333, 0.0, 0.121], ["C", 0.6667, 0.1667, 0.121], ["C", 0.8333, 0.5, 0.121], ["C", 0.0, 0.8333, 0.121], ["C", 0.0, 0.3333, 0.121], ["Si", 0.1667, 0.6667, 0.1613], ["Si", 0.3333, 0.0, 0.1613], ["Si", 0.1667, 0.1667, 0.1613], ["Si", 0.3333, 0.5, 0.1613], ["Si", 0.5, 0.8333, 0.1613], ["Si", 0.5, 0.3333, 0.1613], ["Si", 0.6667, 0.6667, 0.1613], ["Si", 0.8333, 0.0, 0.1613], ["Si", 0.6667, 0.1667, 0.1613], ["Si", 0.8333, 0.5, 0.1613], ["Si", 0.0, 0.8333, 0.1613], ["Si", 0.0, 0.3333, 0.1613], ["C", 1.0, 0.5, 0.1746], ["C", 0.1667, 0.8333, 0.1746], ["C", 0.0, 0.0, 0.1746], ["C", 0.1667, 0.3333, 0.1746], ["C", 0.3333, 0.6667, 0.1746], ["C", 0.3333, 0.1667, 0.1746], ["C", 0.5, 0.5, 0.1746], ["C", 0.6667, 0.8333, 0.1746], ["C", 0.5, 1.0, 0.1746], ["C", 0.6667, 0.3333, 0.1746], ["C", 0.8333, 0.6667, 0.1746], ["C", 0.8333, 0.1667, 0.1746], ["Si", 1.0, 0.5, 0.215], ["Si", 0.1667, 0.8333, 0.215], ["Si", 0.0, 0.0, 0.215], ["Si", 0.1667, 0.3333, 0.215], ["Si", 0.3333, 0.6667, 0.215], ["Si", 0.3333, 0.1667, 0.215], ["Si", 0.5, 0.5, 0.215], ["Si", 0.6667, 0.8333, 0.215], ["Si", 0.5, 1.0, 0.215], ["Si", 0.6667, 0.3333, 0.215], ["Si", 0.8333, 0.6667, 0.215], ["Si", 0.8333, 0.1667, 0.215], ["C", 0.1667, 0.6667, 0.2285], ["C", 0.3333, 0.0, 0.2285], ["C", 0.1667, 0.1667, 0.2285], ["C", 0.3333, 0.5, 0.2285], ["C", 0.5, 0.8333, 0.2285], ["C", 0.5, 0.3333, 0.2285], ["C", 0.6667, 0.6667, 0.2285], ["C", 0.8333, 0.0, 0.2285], ["C", 0.6667, 0.1667, 0.2285], ["C", 0.8333, 0.5, 0.2285], ["C", 0.0, 0.8333, 0.2285], ["C", 0.0, 0.3333, 0.2285], ["H", 0.1667, 0.6667, 0.2513], ["H", 0.3333, 0.0, 0.2513], ["H", 0.1667, 0.1667, 0.2513], ["H", 0.3333, 0.5, 0.2513], ["H", 0.5, 0.8333, 0.2513], ["H", 0.5, 0.3333, 0.2513], ["H", 0.6667, 0.6667, 0.2513], ["H", 0.8333, 0.0, 0.2513], ["H", 0.6667, 0.1667, 0.2513], ["H", 0.8333, 0.5, 0.2513], ["H", 0.0, 0.8333, 0.2513], ["H", 0.0, 0.3333, 0.2513], ["N", 0.8022, 0.2936, 0.91], ["Si", 0.8527, 0.1702, 0.8952], ["Si", 0.856, 0.2216, 0.6555], ["O", 0.7022, 0.4656, 0.7498], ["Al", 0.8068, 0.9561, 0.8453], ["O", 0.0142, 0.8674, 0.9118], ["O", 0.0138, 0.2868, 0.6691], ["O", 0.8377, 0.7078, 0.7223], ["O", 0.1308, 0.9023, 0.8072], ["N", 0.7892, 0.7915, 0.6664], ["O", 0.2155, 0.6042, 0.7712], ["O", 0.6129, 0.1917, 0.765], ["O", 0.3575, 0.6719, 0.9639], ["Al", 0.0457, 0.5131, 0.7952], ["Al", 0.3965, 0.2137, 0.8877], ["Si", 0.1727, 0.0673, 0.7996], ["Al", 0.8089, 0.9316, 0.6426], ["O", 0.1216, 0.9175, 0.7131], ["Si", 0.5017, 0.6729, 0.95], ["Si", 0.8243, 0.669, 0.6538], ["N", 0.1682, 0.0721, 0.7628], ["Si", 0.0649, 0.9268, 0.8801], ["O", 0.1726, 0.3105, 0.9651], ["O", 0.6435, 0.808, 0.9655], ["O", 0.5044, 0.254, 0.6701], ["O", 0.3342, 0.6539, 0.7209], ["O", 0.876, 0.4096, 0.7812], ["Al", 0.1604, 0.2393, 0.8953], ["O", 0.7552, 0.916, 0.8089], ["O", 0.4768, 0.698, 0.8022], ["Al", 0.1053, 0.6774, 0.6452], ["Al", 0.9868, 0.1558, 0.9495], ["Al", 0.3391, 0.1414, 0.6849], ["O", 0.4728, 0.0006, 0.6197], ["O", 0.6668, 0.8519, 0.6185], ["O", 0.487, 0.0305, 0.9649], ["N", 0.8437, 0.183, 0.9634], ["N", 0.375, 0.4222, 0.7668], ["N", 0.353, 0.852, 0.8335], ["Al", 0.3134, 0.515, 0.7938], ["Si", 0.7073, 0.3567, 0.7755], ["Al", 0.01, 0.7357, 0.7078], ["N", 0.6874, 0.0264, 0.898], ["O", 0.8508, 0.6974, 0.9644], ["O", 0.8969, 0.1618, 0.8563], ["Si", 0.35, 0.677, 0.6837], ["Si", 0.3488, 0.9205, 0.8666], ["Al", 0.1636, 0.1579, 0.6352], ["O", 0.299, 0.9822, 0.6664], ["N", 0.3069, 0.133, 0.6192], ["O", 0.1536, 0.8524, 0.9646], ["O", 0.5853, 0.052, 0.7126], ["O", 0.2054, 0.3458, 0.6204], ["N", 0.9959, 0.1803, 0.912], ["O", 0.1894, 0.8351, 0.62], ["O", 0.314, 0.3222, 0.9175], ["Si", 0.7022, 0.6122, 0.7454], ["Si", 0.3372, 0.3407, 0.9515], ["O", 0.6537, 0.3358, 0.6202], ["O", 0.845, 0.1938, 0.621], ["Al", 0.5366, 0.0201, 0.7498], ["O", 0.5889, 0.9, 0.7639], ["O", 0.5765, 0.6032, 0.7213], ["O", 0.629, 0.3948, 0.8008], ["O", 0.5216, 0.6969, 0.9167], ["Si", 0.1719, 0.8077, 0.8287], ["O", 0.2014, 0.1042, 0.8844], ["Al", 0.002, 0.8411, 0.9478], ["Si", 0.2377, 0.7146, 0.7438], ["Si", 0.6414, 0.9642, 0.695], ["Al", 0.3908, 0.5223, 0.7329], ["O", 0.3864, 0.6064, 0.8602], ["N", 0.6695, 0.3182, 0.9625], ["O", 0.1914, 0.336, 0.8627], ["N", 0.1662, 0.8654, 0.8634], ["O", 0.0183, 0.5321, 0.6213], ["O", 0.9791, 0.693, 0.6688], ["Si", 0.3303, 0.9997, 0.6333], ["Si", 0.6541, 0.3458, 0.655], ["O", 0.7769, 0.3074, 0.6654], ["Si", 0.2329, 0.9935, 0.7394], ["O", 0.6221, 0.8433, 0.8568], ["O", 0.3846, 0.4421, 0.8213], ["O", 0.2145, 0.1985, 0.6713], ["O", 0.484, 0.5082, 0.6195], ["Al", 0.6082, 0.1407, 0.8989], ["O", 0.9342, 0.9212, 0.8618], ["N", 0.3555, 0.1995, 0.9648], ["O", 0.339, 0.1751, 0.8084], ["O", 0.9988, 0.005, 0.9648], ["O", 0.0714, 0.1238, 0.8146], ["O", 0.0823, 0.6519, 0.7285], ["O", 0.4014, 0.8549, 0.8914], ["O", 0.7068, 0.5103, 0.6641], ["Al", 0.0615, 0.2574, 0.8337], ["O", 0.326, 0.6384, 0.6184], ["O", 0.2213, 0.6958, 0.6721], ["O", 0.239, 0.3559, 0.7191], ["N", 0.3243, 0.9, 0.7475], ["O", 0.8481, 0.6754, 0.6196], ["O", 0.7335, 0.9155, 0.714], ["Al", 0.1837, 0.3387, 0.6833], ["O", 0.4884, 0.1851, 0.9184], ["Si", 0.3688, 0.451, 0.8559], ["Al", 0.4561, 0.7585, 0.8374], ["Al", 0.267, 0.2488, 0.7459], ["Si", 0.8239, 0.3209, 0.9468], ["O", 0.5095, 0.8164, 0.6796], ["Al", 0.7282, 0.763, 0.7019], ["Si", 0.3455, 0.5105, 0.6338], ["O", 0.9631, 0.4693, 0.9621], ["O", 0.3435, 0.1588, 0.7227], ["O", 0.1256, 0.4124, 0.8097], ["O", 0.4629, 0.1037, 0.8707], ["O", 0.068, 0.6435, 0.819], ["O", 0.6908, 0.7098, 0.7703], ["Al", 0.4521, 0.3527, 0.7997], ["Al", 0.5577, 0.8375, 0.8933], ["N", 0.329, 0.518, 0.6693], ["Si", 0.637, 0.8172, 0.7858], ["Si", 0.4992, 0.1821, 0.9533], ["O", 0.7551, 0.0472, 0.6661], ["N", 0.4766, 0.5043, 0.9625], ["O", 0.4532, 0.3776, 0.87], ["N", 0.9862, 0.0223, 0.6231]]}, "structure_after_r2scan": {"lattice_angstrom": [[9.228, 5.328, 0.0], [-9.228, 5.328, 0.0], [0.0, 0.0, 46.84]], "sites_fractional": [["Si", 0.0031, 0.5043, 0.5869], ["Si", 0.1683, 0.8322, 0.5834], ["Si", 0.9947, 0.0017, 0.5869], ["Si", 0.1713, 0.3341, 0.5836], ["Si", 0.3335, 0.6635, 0.5837], ["Si", 0.3306, 0.1613, 0.5839], ["Si", 0.5011, 0.5008, 0.5844], ["Si", 0.6668, 0.8359, 0.585], ["Si", 0.4983, 0.9989, 0.5848], ["Si", 0.6648, 0.3329, 0.586], ["Si", 0.8354, 0.6667, 0.5851], ["Si", 0.8351, 0.1698, 0.5863], ["C", 0.1677, 0.6661, 0.5714], ["C", 0.3336, 0.9976, 0.5701], ["C", 0.1647, 0.1655, 0.5715], ["C", 0.3349, 0.4994, 0.5703], ["C", 0.4986, 0.8324, 0.5719], ["C", 0.4992, 0.3326, 0.5721], ["C", 0.6685, 0.6674, 0.5722], ["C", 0.8323, 0.0028, 0.5716], ["C", 0.667, 0.1668, 0.5728], ["C", 0.8338, 0.4988, 0.5726], ["C", 0.0013, 0.8353, 0.5726], ["C", 0.0031, 0.3363, 0.5733], ["Si", 0.1666, 0.6664, 0.5311], ["Si", 0.3333, 0.9993, 0.5306], ["Si", 0.1657, 0.1661, 0.5313], ["Si", 0.3335, 0.4996, 0.5306], ["Si", 0.4996, 0.8334, 0.5314], ["Si", 0.4999, 0.3334, 0.5315], ["Si", 0.6671, 0.6667, 0.5316], ["Si", 0.8333, 0.0009, 0.5316], ["Si", 0.6667, 0.1664, 0.5318], ["Si", 0.8334, 0.4995, 0.5318], ["Si", 0.0002, 0.8342, 0.5317], ["Si", 0.0004, 0.3339, 0.5319], ["C", 0.1667, 0.5, 0.518], ["C", 0.3333, 0.8333, 0.518], ["C", 0.1667, 1.0, 0.518], ["C", 0.3333, 0.3333, 0.518], ["C", 0.5, 0.6667, 0.518], ["C", 0.5, 0.1667, 0.518], ["C", 0.6667, 0.5, 0.518], ["C", 0.8333, 0.8333, 0.518], ["C", 0.6667, 1.0, 0.518], ["C", 0.8333, 0.3333, 0.518], ["C", 0.0, 0.6667, 0.518], ["C", 0.0, 0.1667, 0.518], ["Si", 0.1667, 0.5, 0.4775], ["Si", 0.3333, 0.8333, 0.4775], ["Si", 0.1667, 1.0, 0.4775], ["Si", 0.3333, 0.3333, 0.4775], ["Si", 0.5, 0.6667, 0.4775], ["Si", 0.5, 0.1667, 0.4775], ["Si", 0.6667, 0.5, 0.4775], ["Si", 0.8333, 0.8333, 0.4775], ["Si", 0.6667, 1.0, 0.4775], ["Si", 0.8333, 0.3333, 0.4775], ["Si", 0.0, 0.6667, 0.4775], ["Si", 0.0, 0.1667, 0.4775], ["C", 0.1667, 0.6667, 0.4641], ["C", 0.3333, 0.0, 0.4641], ["C", 0.1667, 0.1667, 0.4641], ["C", 0.3333, 0.5, 0.4641], ["C", 0.5, 0.8333, 0.4641], ["C", 0.5, 0.3333, 0.4641], ["C", 0.6667, 0.6667, 0.4641], ["C", 0.8333, 0.0, 0.4641], ["C", 0.6667, 0.1667, 0.4641], ["C", 0.8333, 0.5, 0.4641], ["C", 0.0, 0.8333, 0.4641], ["C", 0.0, 0.3333, 0.4641], ["Si", 0.1667, 0.6667, 0.4238], ["Si", 0.3333, 0.0, 0.4238], ["Si", 0.1667, 0.1667, 0.4238], ["Si", 0.3333, 0.5, 0.4238], ["Si", 0.5, 0.8333, 0.4238], ["Si", 0.5, 0.3333, 0.4238], ["Si", 0.6667, 0.6667, 0.4238], ["Si", 0.8333, 0.0, 0.4238], ["Si", 0.6667, 0.1667, 0.4238], ["Si", 0.8333, 0.5, 0.4238], ["Si", 0.0, 0.8333, 0.4238], ["Si", 0.0, 0.3333, 0.4238], ["C", 1.0, 0.5, 0.4105], ["C", 0.1667, 0.8333, 0.4105], ["C", 0.0, 0.0, 0.4105], ["C", 0.1667, 0.3333, 0.4105], ["C", 0.3333, 0.6667, 0.4105], ["C", 0.3333, 0.1667, 0.4105], ["C", 0.5, 0.5, 0.4105], ["C", 0.6667, 0.8333, 0.4105], ["C", 0.5, 1.0, 0.4105], ["C", 0.6667, 0.3333, 0.4105], ["C", 0.8333, 0.6667, 0.4105], ["C", 0.8333, 0.1667, 0.4105], ["Si", 1.0, 0.5, 0.37], ["Si", 0.1667, 0.8333, 0.37], ["Si", 0.0, 0.0, 0.37], ["Si", 0.1667, 0.3333, 0.37], ["Si", 0.3333, 0.6667, 0.37], ["Si", 0.3333, 0.1667, 0.37], ["Si", 0.5, 0.5, 0.37], ["Si", 0.6667, 0.8333, 0.37], ["Si", 0.5, 1.0, 0.37], ["Si", 0.6667, 0.3333, 0.37], ["Si", 0.8333, 0.6667, 0.37], ["Si", 0.8333, 0.1667, 0.37], ["C", 0.1667, 0.6667, 0.3566], ["C", 0.3333, 0.0, 0.3566], ["C", 0.1667, 0.1667, 0.3566], ["C", 0.3333, 0.5, 0.3566], ["C", 0.5, 0.8333, 0.3566], ["C", 0.5, 0.3333, 0.3566], ["C", 0.6667, 0.6667, 0.3566], ["C", 0.8333, 0.0, 0.3566], ["C", 0.6667, 0.1667, 0.3566], ["C", 0.8333, 0.5, 0.3566], ["C", 0.0, 0.8333, 0.3566], ["C", 0.0, 0.3333, 0.3566], ["H", 0.1667, 0.6667, 0.3337], ["H", 0.3333, 0.0, 0.3337], ["H", 0.1667, 0.1667, 0.3337], ["H", 0.3333, 0.5, 0.3337], ["H", 0.5, 0.8333, 0.3337], ["H", 0.5, 0.3333, 0.3337], ["H", 0.6667, 0.6667, 0.3337], ["H", 0.8333, 0.0, 0.3337], ["H", 0.6667, 0.1667, 0.3337], ["H", 0.8333, 0.5, 0.3337], ["H", 0.0, 0.8333, 0.3337], ["H", 0.0, 0.3333, 0.3337], ["Si", 0.9938, 0.4954, 0.9971], ["Si", 0.1645, 0.8358, 0.9988], ["Si", 0.9983, 0.9973, 0.0012], ["Si", 0.1663, 0.3321, 0.0018], ["Si", 0.334, 0.6676, 0.9989], ["Si", 0.334, 0.1684, 0.0016], ["Si", 0.4993, 0.5003, 0.0003], ["Si", 0.6631, 0.8301, 0.0002], ["Si", 0.4979, 0.0033, 0.0001], ["Si", 0.67, 0.3344, 0.9997], ["Si", 0.8343, 0.6698, 0.999], ["Si", 0.8313, 0.1664, 0.9997], ["C", 0.1641, 0.665, 0.0103], ["C", 0.3311, 0.9999, 0.0137], ["C", 0.1652, 0.1653, 0.0141], ["C", 0.3318, 0.5001, 0.0137], ["C", 0.4983, 0.8357, 0.0129], ["C", 0.5027, 0.3355, 0.0137], ["C", 0.666, 0.6655, 0.0134], ["C", 0.8311, 0.9984, 0.0128], ["C", 0.6665, 0.1667, 0.0139], ["C", 0.8339, 0.502, 0.0125], ["C", 0.9993, 0.8336, 0.0142], ["C", 0.0004, 0.3341, 0.0131], ["Si", 0.1657, 0.6657, 0.0525], ["Si", 0.3327, 0.9997, 0.0537], ["Si", 0.1663, 0.1659, 0.0542], ["Si", 0.3327, 0.5002, 0.0538], ["Si", 0.4996, 0.8341, 0.0534], ["Si", 0.5014, 0.3344, 0.0538], ["Si", 0.6666, 0.6659, 0.0536], ["Si", 0.8324, 0.9994, 0.0535], ["Si", 0.6666, 0.1664, 0.0537], ["Si", 0.8334, 0.5004, 0.0531], ["Si", 0.9998, 0.8333, 0.0538], ["Si", 0.0003, 0.3342, 0.0535], ["C", 0.1667, 0.5, 0.0671], ["C", 0.3333, 0.8333, 0.0671], ["C", 0.1667, 1.0, 0.0671], ["C", 0.3333, 0.3333, 0.0671], ["C", 0.5, 0.6667, 0.0671], ["C", 0.5, 0.1667, 0.0671], ["C", 0.6667, 0.5, 0.0671], ["C", 0.8333, 0.8333, 0.0671], ["C", 0.6667, 1.0, 0.0671], ["C", 0.8333, 0.3333, 0.0671], ["C", 0.0, 0.6667, 0.0671], ["C", 0.0, 0.1667, 0.0671], ["Si", 0.1667, 0.5, 0.1075], ["Si", 0.3333, 0.8333, 0.1075], ["Si", 0.1667, 1.0, 0.1075], ["Si", 0.3333, 0.3333, 0.1075], ["Si", 0.5, 0.6667, 0.1075], ["Si", 0.5, 0.1667, 0.1075], ["Si", 0.6667, 0.5, 0.1075], ["Si", 0.8333, 0.8333, 0.1075], ["Si", 0.6667, 1.0, 0.1075], ["Si", 0.8333, 0.3333, 0.1075], ["Si", 0.0, 0.6667, 0.1075], ["Si", 0.0, 0.1667, 0.1075], ["C", 0.1667, 0.6667, 0.121], ["C", 0.3333, 0.0, 0.121], ["C", 0.1667, 0.1667, 0.121], ["C", 0.3333, 0.5, 0.121], ["C", 0.5, 0.8333, 0.121], ["C", 0.5, 0.3333, 0.121], ["C", 0.6667, 0.6667, 0.121], ["C", 0.8333, 0.0, 0.121], ["C", 0.6667, 0.1667, 0.121], ["C", 0.8333, 0.5, 0.121], ["C", 0.0, 0.8333, 0.121], ["C", 0.0, 0.3333, 0.121], ["Si", 0.1667, 0.6667, 0.1613], ["Si", 0.3333, 0.0, 0.1613], ["Si", 0.1667, 0.1667, 0.1613], ["Si", 0.3333, 0.5, 0.1613], ["Si", 0.5, 0.8333, 0.1613], ["Si", 0.5, 0.3333, 0.1613], ["Si", 0.6667, 0.6667, 0.1613], ["Si", 0.8333, 0.0, 0.1613], ["Si", 0.6667, 0.1667, 0.1613], ["Si", 0.8333, 0.5, 0.1613], ["Si", 0.0, 0.8333, 0.1613], ["Si", 0.0, 0.3333, 0.1613], ["C", 1.0, 0.5, 0.1746], ["C", 0.1667, 0.8333, 0.1746], ["C", 0.0, 0.0, 0.1746], ["C", 0.1667, 0.3333, 0.1746], ["C", 0.3333, 0.6667, 0.1746], ["C", 0.3333, 0.1667, 0.1746], ["C", 0.5, 0.5, 0.1746], ["C", 0.6667, 0.8333, 0.1746], ["C", 0.5, 1.0, 0.1746], ["C", 0.6667, 0.3333, 0.1746], ["C", 0.8333, 0.6667, 0.1746], ["C", 0.8333, 0.1667, 0.1746], ["Si", 1.0, 0.5, 0.215], ["Si", 0.1667, 0.8333, 0.215], ["Si", 0.0, 0.0, 0.215], ["Si", 0.1667, 0.3333, 0.215], ["Si", 0.3333, 0.6667, 0.215], ["Si", 0.3333, 0.1667, 0.215], ["Si", 0.5, 0.5, 0.215], ["Si", 0.6667, 0.8333, 0.215], ["Si", 0.5, 1.0, 0.215], ["Si", 0.6667, 0.3333, 0.215], ["Si", 0.8333, 0.6667, 0.215], ["Si", 0.8333, 0.1667, 0.215], ["C", 0.1667, 0.6667, 0.2285], ["C", 0.3333, 0.0, 0.2285], ["C", 0.1667, 0.1667, 0.2285], ["C", 0.3333, 0.5, 0.2285], ["C", 0.5, 0.8333, 0.2285], ["C", 0.5, 0.3333, 0.2285], ["C", 0.6667, 0.6667, 0.2285], ["C", 0.8333, 0.0, 0.2285], ["C", 0.6667, 0.1667, 0.2285], ["C", 0.8333, 0.5, 0.2285], ["C", 0.0, 0.8333, 0.2285], ["C", 0.0, 0.3333, 0.2285], ["H", 0.1667, 0.6667, 0.2513], ["H", 0.3333, 0.0, 0.2513], ["H", 0.1667, 0.1667, 0.2513], ["H", 0.3333, 0.5, 0.2513], ["H", 0.5, 0.8333, 0.2513], ["H", 0.5, 0.3333, 0.2513], ["H", 0.6667, 0.6667, 0.2513], ["H", 0.8333, 0.0, 0.2513], ["H", 0.6667, 0.1667, 0.2513], ["H", 0.8333, 0.5, 0.2513], ["H", 0.0, 0.8333, 0.2513], ["H", 0.0, 0.3333, 0.2513], ["N", 0.8003, 0.2818, 0.9101], ["Si", 0.8524, 0.1588, 0.8954], ["Si", 0.8551, 0.2123, 0.6556], ["O", 0.6981, 0.447, 0.7494], ["Al", 0.806, 0.9409, 0.8452], ["O", 0.0113, 0.8532, 0.9119], ["O", 0.0131, 0.2779, 0.6693], ["O", 0.8359, 0.6908, 0.7224], ["O", 0.1299, 0.8854, 0.8073], ["N", 0.7951, 0.7848, 0.6668], ["O", 0.2157, 0.5883, 0.7708], ["O", 0.6137, 0.1741, 0.765], ["O", 0.3586, 0.6693, 0.9641], ["Al", 0.0464, 0.4973, 0.7948], ["Al", 0.3954, 0.196, 0.8872], ["Si", 0.1721, 0.05, 0.7994], ["Al", 0.8112, 0.9226, 0.6427], ["O", 0.1183, 0.9005, 0.7132], ["Si", 0.5014, 0.6676, 0.9503], ["Si", 0.829, 0.6623, 0.6538], ["N", 0.1684, 0.0562, 0.7627], ["Si", 0.0639, 0.9114, 0.8801], ["O", 0.1733, 0.307, 0.965], ["O", 0.6426, 0.8035, 0.9657], ["O", 0.5066, 0.2483, 0.6702], ["O", 0.3341, 0.6405, 0.7207], ["O", 0.8759, 0.3946, 0.7808], ["Al", 0.1612, 0.2263, 0.895], ["O", 0.7533, 0.8981, 0.8089], ["O", 0.476, 0.6803, 0.8023], ["Al", 0.1108, 0.6719, 0.6451], ["Al", 0.987, 0.1508, 0.9494], ["Al", 0.3411, 0.1343, 0.6846], ["O", 0.4735, 0.9967, 0.6198], ["O", 0.6683, 0.8463, 0.619], ["O", 0.4862, 0.0267, 0.9652], ["N", 0.8451, 0.1793, 0.9635], ["N", 0.3749, 0.4054, 0.7665], ["N", 0.3511, 0.8329, 0.8338], ["Al", 0.3132, 0.4974, 0.7937], ["Si", 0.7068, 0.34, 0.7751], ["Al", 0.0084, 0.7192, 0.7079], ["N", 0.6883, 0.0139, 0.899], ["O", 0.8501, 0.6928, 0.9648], ["O", 0.8956, 0.1453, 0.8558], ["Si", 0.3526, 0.6669, 0.6838], ["Si", 0.3474, 0.9024, 0.8667], ["Al", 0.1638, 0.1523, 0.6352], ["O", 0.3017, 0.9758, 0.6664], ["N", 0.3061, 0.1272, 0.6195], ["O", 0.1526, 0.8486, 0.9648], ["O", 0.5852, 0.0373, 0.7127], ["O", 0.2061, 0.3412, 0.6205], ["N", 0.997, 0.1709, 0.9118], ["O", 0.1902, 0.8305, 0.6202], ["O", 0.313, 0.3148, 0.9175], ["Si", 0.6994, 0.5944, 0.7451], ["Si", 0.3375, 0.3365, 0.9513], ["O", 0.6561, 0.3316, 0.6205], ["O", 0.8429, 0.1884, 0.6213], ["Al", 0.5351, 0.0027, 0.7497], ["O", 0.5858, 0.8812, 0.7638], ["O", 0.5748, 0.5892, 0.7211], ["O", 0.6282, 0.377, 0.8005], ["O", 0.5233, 0.6875, 0.917], ["Si", 0.1714, 0.7908, 0.8288], ["O", 0.2011, 0.0889, 0.8853], ["Al", 0.0003, 0.8352, 0.948], ["Si", 0.2368, 0.6996, 0.7435], ["Si", 0.6446, 0.9521, 0.6952], ["Al", 0.389, 0.507, 0.7329], ["O", 0.3871, 0.588, 0.8599], ["N", 0.669, 0.313, 0.9625], ["O", 0.1908, 0.3179, 0.8619], ["N", 0.1653, 0.8499, 0.8634], ["O", 0.0197, 0.5273, 0.6214], ["O", 0.9822, 0.6823, 0.6688], ["Si", 0.3308, 0.9947, 0.6332], ["Si", 0.6564, 0.3395, 0.6552], ["O", 0.7758, 0.2973, 0.6661], ["Si", 0.2318, 0.978, 0.739], ["O", 0.6218, 0.8299, 0.857], ["O", 0.3842, 0.4235, 0.8208], ["O", 0.2152, 0.1901, 0.6712], ["O", 0.4852, 0.5058, 0.6197], ["Al", 0.6085, 0.1283, 0.8991], ["O", 0.9339, 0.9069, 0.8618], ["N", 0.3567, 0.1964, 0.9648], ["O", 0.3386, 0.1575, 0.8083], ["O", 0.9981, 0.0002, 0.9648], ["O", 0.0716, 0.1078, 0.8143], ["O", 0.0804, 0.635, 0.7286], ["O", 0.3996, 0.8373, 0.8916], ["O", 0.711, 0.504, 0.6645], ["Al", 0.0599, 0.2403, 0.8332], ["O", 0.3252, 0.6338, 0.6188], ["O", 0.2269, 0.6903, 0.6722], ["O", 0.2364, 0.3424, 0.7192], ["N", 0.3235, 0.8849, 0.7473], ["O", 0.8504, 0.6711, 0.6197], ["O", 0.7371, 0.9044, 0.7144], ["Al", 0.1826, 0.3284, 0.6835], ["O", 0.4883, 0.1746, 0.9182], ["Si", 0.3681, 0.4324, 0.8552], ["Al", 0.4566, 0.7415, 0.8375], ["Al", 0.2639, 0.2327, 0.7456], ["Si", 0.8235, 0.3155, 0.9467], ["O", 0.5145, 0.8028, 0.6799], ["Al", 0.7295, 0.7511, 0.7021], ["Si", 0.3451, 0.505, 0.6337], ["O", 0.9613, 0.4646, 0.9623], ["O", 0.3416, 0.1446, 0.7223], ["O", 0.1257, 0.3962, 0.8093], ["O", 0.4623, 0.0855, 0.8709], ["O", 0.0678, 0.6263, 0.8189], ["O", 0.6891, 0.6918, 0.7703], ["Al", 0.4513, 0.3344, 0.7992], ["Al", 0.5591, 0.8264, 0.8933], ["N", 0.329, 0.5077, 0.6694], ["Si", 0.6351, 0.7992, 0.7857], ["Si", 0.4992, 0.1774, 0.9531], ["O", 0.7576, 0.038, 0.6665], ["N", 0.4754, 0.4998, 0.9628], ["O", 0.4523, 0.3595, 0.8697], ["N", 0.9863, 0.0189, 0.6232]]}, "definitions": "The barrier for holes is the channel's valence edge less the insulator's, and that for electrons is the insulator's conduction edge less the channel's. By our own rule, the glass's valence edge passes over one filled level for every 20 anions, which in oxides usually puts it 0.2 to 0.7 eV under the highest, and with nitrogen can put it further. Its conduction edge passes over up to as many empty levels that are spread over fewer than ten atoms.", "run_times": ["r²SCAN and HSE06 on the channel's crystal (8 atoms): 8 s on 16 vCPUs (Intel Xeon).", "melt, quench and vibrations of the glass with PET-MAD, 6 runs (124 atoms): 2,225 to 3,241 s each on 4 vCPUs (AMD EPYC).", "r²SCAN relaxation of the glass in the DFT code, 6 runs (124 atoms): 115 to 308 s each on 16 vCPUs (AMD EPYC, Intel Xeon).", "levels of the glass in the DFT code, once with HSE06 and twice with dielectric-dependent PBE0, 6 runs (124 atoms): 202 to 381 s each on 16 vCPUs (AMD EPYC, Intel Xeon).", "melt and quench of the insulator on the channel with PET-MAD, 10 runs (293 atoms): 526 to 2,030 s each on 16 vCPUs (AMD EPYC, Intel Xeon).", "r²SCAN relaxation of the stack in the DFT code, 10 runs (389 atoms): 219 to 579 s each on 16 vCPUs (Intel Xeon)."]}